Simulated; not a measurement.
{"title": "On amorphous AlOF, SnCl₄ hands one Cl to one Al atom, and leaves with one of the surface's halogen atoms", "sort": "barrier of a ligand exchange", "process": "A model of a step in thermal atomic layer etching. Materials and reagents are varied systematically, so this pair needn't be a known or workable etch.", "equation": "F* + SnCl₄ → Cl* + SnFCl₃", "notation": "A star marks what is bound to the surface. Each gas is the one written molecule, though some would condense or form dimers, as those of Al and Ga do strongly.", "surface": "amorphous AlOF. The reacting atom is one of the top Al atoms, chosen for its bonds to F. It starts with 4 F and 2 O as neighbours, of which 1 F is terminal. Only paths that hand the ligand to that atom were searched. A deeper search found a form 0.21 eV lower in r²SCAN+rVV10, from which no path was sought.", "series": [{"series": "On fluorides and fluorinated surfaces, SnCl₄ hands one Cl to a metal atom, and leaves with one of the surface's halogen atoms", "what_changes": "the surface", "here": "amorphous AlOF"}, {"series": "On amorphous AlOF, a reagent hands one Cl to one Al atom, and leaves with one of the surface's halogen atoms", "what_changes": "the reagent", "here": "SnCl₄"}, {"series": "On amorphous AlOF, MCl₄ hands one Cl to one Al atom, and leaves with one of the surface's halogen atoms", "what_changes": "the central atom M", "here": "Sn"}], "method": {"slab": "The slab is the lowest of 16 melts that were quenched within about 25 ps by the learned potential PET-MAD with D3(BJ). Both its sides were relaxed in r²SCAN+rVV10 before its lowest atoms were held. For this record DFT relaxed all but the 50 held atoms of the slab's 108 (Al₃₆O₃₆F₃₆), in a periodic cell of 11.80 by 11.80 Å at 90° (1.39 nm²) that is 27.5 Å high.", "dft": "Plane-wave PAW DFT, with a cutoff of 570 eV (around which the plane waves fade out), the Γ point alone, Gaussian smearing of 0.02 eV and a dipole correction. Each gas is one molecule in a box, at the same cutoff. Structures were converged on r²SCAN+rVV10's own forces, to 0.03 eV/Å unless a doubt says otherwise, by our optimiser, in which a learned potential only chooses the next point. Each energy is then a single point with a search for lower electronic states, magnetic ones included. The values in HSE06-D3(BJ), rev-vdW-DF2, RPBE and ωB97M-V are such single points on r²SCAN+rVV10's structures, and not those methods' own minima or saddles. RPBE has no dispersion term, so can put a state that dispersion binds, as it does a large adsorbed molecule, far too high.", "search": "Paths were searched with the potential PET-MAD (PET-MAD-S 1.6, learned from r²SCAN without spin), with D3(BJ) added. From 60 choices of reacting atoms it relaxed 212 poses with the bonds half made, tried to climb from 36 of them to saddles, and drove the bonds from 20 other starts, and found 18 paths, repeats included. The choices were of these sorts: Sn goes to a terminal F of the same Al atom; Sn goes to a bridging F of the same Al atom; Sn goes to a terminal F that isn't bonded to that Al atom; Sn goes to a bridging F that isn't bonded to that Al atom. 6 of the lowest paths were then tried in the DFT run that gave the path that was first chosen. Each saddle has a negative curvature in DFT, and was followed down on both sides. A lower path, or another reaction altogether, may exist. Any barrier between the gas and the path's start wasn't searched for in DFT. Where a path's products lie above its saddle, it was ranked mostly by their energy in the potential. The potential also searched for deeper bound states, from about 30 starts in which the ligand had already passed. In r²SCAN+rVV10, none had a rise to the products over 0.1 eV above the path's largest. DFT relaxed the adsorbed complex from a given start, which was adapted from a like gas's structure on this face.", "zero_point_terms": "They are harmonic, from the vibrations of 13 atoms at and around the reacting bonds, with all the others held.", "warnings": "The optimiser's points go through the program's interface for dynamics, which can warn of a trajectory's energy whenever the search jumps to an unrelated structure. A real change of electronic state at a given structure shows against its single point, and is then listed as a doubt."}, "known_errors": ["This sort missed our check against the temperatures at which chlorosilanes begin to exchange Cl for F on fluoride powders, which tests only an order. Over 14 cases, the path's highest point over the free reagent in r²SCAN+rVV10 put 16 of 22 like pairs (73%) in the measured order, where the mark was 75% and chance gives 50%. No other reagent or sort of surface was tested. Si(CH₃)₄, which doesn't react, lay above SiCl₄ on 5 of the 5 fluorides that have both values, where the mark was 5 of 6. No single step's measured barrier was found.", "A search with twice the effort and another seed led DFT to a highest saddle or a product over 0.1 eV lower in 8 of 28 repeated cases (by up to 1.19 eV), and to another sort of outcome in 3. On bare oxides alone, it found a lower one in 4 of 7. A finer k-mesh changed 14 cases' energies by 0.003 eV on average (0.4% of their mean size), and by at most 0.01.", "Molecules and crystals passed our check of the changes between like cases, against measured or tabulated enthalpies, which include the vibrations that these energies lack. r²SCAN+rVV10's mean errors, with their shares of the enthalpies' mean size, were 0.17 eV (5%) for 19 sublimations of halides, 0.10 eV (9%) for 13 gaseous dimers and adducts, 0.31 eV (33%) for 9 gas reactions that each exchange two to four F for Cl (half of it from InF₃ alone) and 0.33 eV (35%) for 4 reactions that form gaseous acetylacetonates. In the first two groups its values mostly lie above the enthalpies. On r²SCAN+rVV10's structures the four shares were 4, 8, 50 and 52% in HSE06-D3(BJ); 11, 10, 39 and 46% in rev-vdW-DF2; 43, 42, 41 and 53% in RPBE; 4, 5, 35 and 24% in ωB97M-V.", "Energies are electronic ones, extrapolated to no smearing, with no zero-point, thermal or entropy terms and no spin–orbit coupling. They hold for this slab and coverage, and the slab's size wasn't varied for this case."], "doubts": ["An amorphous surface has many unlike sites, and this is one site of one small model.", "Some of these results are doubtful; see the notes after them."], "reacting_bonds": {"site_and_mechanism": "Sn goes to a bridging F of the same Al atom", "bonds_to_form": ["Cl111–Al1", "Sn109–F57"], "bonds_to_break": ["Sn109–Cl111"], "bonds_free_to_break_or_stay": ["F57–Al1"]}, "outcome": "One saddle was found on the path. The step's largest rise is from the adsorbed complex to the products apart. ", "values": [{"quantity": "barrier", "definition": "The energy of the saddle less that of the adsorbed complex. The path itself starts 0.75 eV above the latter, and no barrier between those two was calculated.", "eV": {"r²SCAN+rVV10": 1.4, "HSE06-D3(BJ)": 1.37, "rev-vdW-DF2": 1.33, "RPBE": 1.35, "ωB97M-V": 1.31}, "agreement": "The slab's 4 methods with dispersion span 0.09 eV, or 6% of r²SCAN+rVV10's value.", "zero_point_term_to_add_eV": {"r²SCAN+rVV10": -0.03}}, {"quantity": "saddle's energy from the gas", "definition": "The energy of the saddle less that of the reactants apart. It's negative where the saddle lies below the gas's level.", "eV": {"r²SCAN+rVV10": 0.02, "HSE06-D3(BJ)": -0.03, "rev-vdW-DF2": 0.24, "RPBE": 1.43, "ωB97M-V": -0.01}, "agreement": "The slab's 4 methods with dispersion lie on both sides of zero, and span 0.27 eV.", "zero_point_term_to_add_eV": {"r²SCAN+rVV10": 0.0}}, {"quantity": "reverse barrier", "definition": "The energy of the saddle less that of the path's end.", "eV": {"r²SCAN+rVV10": 0.46, "HSE06-D3(BJ)": 0.49, "rev-vdW-DF2": 0.46, "RPBE": 0.62, "ωB97M-V": 0.46}, "agreement": "The slab's 4 methods with dispersion span 0.03 eV, or 7% of r²SCAN+rVV10's value.", "zero_point_term_to_add_eV": {"r²SCAN+rVV10": -0.01}}, {"quantity": "largest rise", "definition": "Each method's own largest rise from one state to a later one, between the reactants and the products, among the states that it calculated. In r²SCAN+rVV10 it's from the adsorbed complex to the products apart.", "eV": {"r²SCAN+rVV10": 2.04, "HSE06-D3(BJ)": 2.02, "rev-vdW-DF2": 1.74, "RPBE": 1.43, "ωB97M-V": 1.96}, "agreement": "The slab's 4 methods with dispersion span 0.30 eV, or 15% of r²SCAN+rVV10's value.", "zero_point_term_to_add_eV": {"r²SCAN+rVV10": -0.05}}, {"quantity": "adsorption energy", "definition": "The energy of the adsorbed complex less that of the reactants apart. It's negative where the gas binds. That state is a chemically bound adduct, with Sn109–O104 formed. The whole face wasn't searched.", "eV": {"r²SCAN+rVV10": -1.38, "HSE06-D3(BJ)": -1.4, "rev-vdW-DF2": -1.09, "RPBE": 0.08, "ωB97M-V": -1.32}, "agreement": "The slab's 4 methods with dispersion agree on the sign, and span 0.31 eV, or 22% of r²SCAN+rVV10's value. RPBE, without dispersion, has the opposite sign to r²SCAN+rVV10.", "zero_point_term_to_add_eV": {"r²SCAN+rVV10": 0.04}}, {"quantity": "reaction energy", "definition": "The energy of the products apart less that of the reactants apart. It's negative where the step releases energy. The surface after was relaxed from this path's end, and may not be in its lowest form.", "eV": {"r²SCAN+rVV10": 0.66, "HSE06-D3(BJ)": 0.62, "rev-vdW-DF2": 0.66, "RPBE": 0.73, "ωB97M-V": 0.64}, "agreement": "The slab's 4 methods with dispersion agree on the sign, and span 0.04 eV, or 6% of r²SCAN+rVV10's value. RPBE, without dispersion, has the same sign as r²SCAN+rVV10.", "zero_point_term_to_add_eV": {"r²SCAN+rVV10": -0.01}}, {"quantity": "reaction energy before anything leaves", "definition": "The energy of the path's end less that of the reactants apart.", "eV": {"r²SCAN+rVV10": -0.45, "HSE06-D3(BJ)": -0.52, "rev-vdW-DF2": -0.22, "RPBE": 0.81, "ωB97M-V": -0.47}, "agreement": "The slab's 4 methods with dispersion agree on the sign, and span 0.30 eV, or 67% of r²SCAN+rVV10's value. RPBE, without dispersion, has the opposite sign to r²SCAN+rVV10.", "zero_point_term_to_add_eV": {"r²SCAN+rVV10": 0.01}}, {"quantity": "desorption energy of what leaves", "definition": "The energy of the products apart less that of the path's end. It includes the surface's relaxation afterwards, and no barrier to it was searched for.", "eV": {"r²SCAN+rVV10": 1.1, "HSE06-D3(BJ)": 1.14, "rev-vdW-DF2": 0.88, "RPBE": -0.08, "ωB97M-V": 1.11}, "agreement": "The slab's 4 methods with dispersion agree on the sign, and span 0.26 eV, or 24% of r²SCAN+rVV10's value. RPBE, without dispersion, has the opposite sign to r²SCAN+rVV10.", "zero_point_term_to_add_eV": {"r²SCAN+rVV10": -0.03}}, {"quantity": "reaction energy once the surface has settled", "definition": "The same equation's energy, with the surface after in the lowest form that a separate search found for the ligand on that atom. It was relaxed by DFT, at a cutoff of 570 eV throughout, and no path to it was calculated. This record's doubts don't cover that form. It counts from the lower form of the starting surface, and not from the path's own. In that form, 1 of the surface's own O has changed site. That state's energy includes this, on which the methods can differ much. Any moves count from a rebuilt surface, 0.21 eV below the prepared one in r²SCAN+rVV10, in which the Al atom has 4 F and 2 O as neighbours. An O and an F have also traded sites about 5 Å from that atom, which gives 0.05 eV of that gain.", "eV": {"r²SCAN+rVV10": 0.61, "rev-vdW-DF2": 0.66, "RPBE": 0.7, "HSE06-D3(BJ)": 0.61, "ωB97M-V": 0.63}, "agreement": "The slab's 4 methods with dispersion agree on the sign, and span 0.05 eV, or 8% of r²SCAN+rVV10's value. RPBE, without dispersion, has the same sign as r²SCAN+rVV10."}], "rate_constants": {"about": "log₁₀ of rates in s⁻¹ over one saddle at one site, by harmonic transition-state theory. Each takes its method's energies, and r²SCAN+rVV10's quantum vibrations of the atoms that the zero-point terms cover, with those under 50 cm⁻¹ raised to that. The spread is that of the methods with dispersion. It isn't the whole error, since tunnelling, other paths, anharmonic motion and the other atoms' entropy are left out. None is given where a barrier is too low for the theory, or from a molecule that the method binds by under 3kT. They haven't been checked against measurements, and aren't rates of growth or etching.", "tables": [{"of": "From the gas over the saddle. It's for a free site and an ideal gas at 1 Torr, and holds while adsorbed molecules mostly desorb again. None is given where they would mostly fill the site. The products lie above this saddle, so the whole step can be far slower.", "rates": [{"celsius": 150, "log10_per_second": {"r²SCAN+rVV10": null, "HSE06-D3(BJ)": null, "rev-vdW-DF2": -3.0, "RPBE": -17.1, "ωB97M-V": null}}, {"celsius": 250, "log10_per_second": {"r²SCAN+rVV10": null, "HSE06-D3(BJ)": null, "rev-vdW-DF2": -2.3, "RPBE": -13.7, "ωB97M-V": 0.1}}, {"celsius": 350, "log10_per_second": {"r²SCAN+rVV10": 0.0, "HSE06-D3(BJ)": 0.4, "rev-vdW-DF2": -1.8, "RPBE": -11.4, "ωB97M-V": 0.3}, "spread_in_decades": 2.2}]}, {"of": "From the adsorbed complex over the saddle. The molecule can desorb instead, so this doesn't rank gases by how readily they react. The products lie above this saddle, so the whole step can be far slower.", "rates": [{"celsius": 150, "log10_per_second": {"r²SCAN+rVV10": -3.4, "HSE06-D3(BJ)": -3.1, "rev-vdW-DF2": -2.6, "RPBE": null, "ωB97M-V": -2.4}, "spread_in_decades": 1.0}, {"celsius": 250, "log10_per_second": {"r²SCAN+rVV10": -0.3, "HSE06-D3(BJ)": 0.0, "rev-vdW-DF2": 0.4, "RPBE": null, "ωB97M-V": 0.6}, "spread_in_decades": 0.9}, {"celsius": 350, "log10_per_second": {"r²SCAN+rVV10": 1.9, "HSE06-D3(BJ)": 2.1, "rev-vdW-DF2": 2.5, "RPBE": null, "ωB97M-V": 2.6}, "spread_in_decades": 0.7}]}, {"of": "Backwards from the path's end over the saddle. The molecule can desorb instead, so this doesn't rank gases by how readily they react.", "rates": [{"celsius": 150, "log10_per_second": {"r²SCAN+rVV10": 7.0, "HSE06-D3(BJ)": 6.7, "rev-vdW-DF2": 7.0, "RPBE": null, "ωB97M-V": 7.0}, "spread_in_decades": 0.3}, {"celsius": 250, "log10_per_second": {"r²SCAN+rVV10": 8.1, "HSE06-D3(BJ)": 7.8, "rev-vdW-DF2": 8.1, "RPBE": null, "ωB97M-V": 8.1}, "spread_in_decades": 0.3}, {"celsius": 350, "log10_per_second": {"r²SCAN+rVV10": 8.8, "HSE06-D3(BJ)": 8.6, "rev-vdW-DF2": 8.8, "RPBE": null, "ωB97M-V": 8.8}, "spread_in_decades": 0.2}]}]}, "notes": ["Where two minima follow each other on the path, the saddle between them wasn't located. They can differ in conformation or in bonding.", "No saddle was located between the path's start and intermediate 1. But a chain of 23 DFT points joins them, in steps of at most 0.45 Å for an atom and 0.15 Å for a bond, and in r²SCAN+rVV10 its top lies at -0.23 eV, against +0.02 eV for the saddle.", "The potential also found a route to the products apart with no saddle, whose top it puts at +0.7 eV, so the gas may be able to leave without crossing this one."], "states": {"about": "All of these are r²SCAN+rVV10's, unless a key names another method. An atom's number is its place in the cell, and a bonded neighbour is any atom within about 1.3 times the sum of the covalent radii, which at a saddle can be a mere contact. Energies count from the surface before the step, with any arriving gas far away. An imaginary wavenumber is from DFT's curvature along a direction that the optimiser's model gave, so its size is a lower limit. A slab's gap and edges are those of the whole thin slab at its k-points, surface states and underside included, so they aren't the material's own. Where a molecule has no bound empty level, its LUMO is a state of its box. The dipole is the whole cell's, and is positive where its positive end is on top. A bond is called parted once it's over a fifth longer than at first, so its atoms can still be bonded neighbours.", "in_order": [{"state": "the surface before the step", "is": "a minimum", "lengths_Å": {"F57–Al1": 2.08}, "bonded_neighbours_Å": {"Al1": "F51 1.69, F59 1.93, F38 1.98, F57 2.08, O92 1.82, O83 1.91", "F57": "Al3 1.75, Al1 2.08"}, "bader_charges_e": {"Al1": 2.63, "F57": -0.89}, "gap_eV": {"r²SCAN+rVV10": 4.65, "HSE06-D3(BJ)": 5.74}, "band_edges_from_the_vacuum_eV": {"r²SCAN+rVV10": {"highest_filled": -7.95, "lowest_empty": -3.31}, "HSE06-D3(BJ)": {"highest_filled": -8.81, "lowest_empty": -3.07}}, "dipole_e_Å": -0.02}, {"state": "the arriving gas", "is": "a molecule of SnCl₄", "lengths_Å": {"Sn109–Cl111": 2.29}, "bonded_neighbours_Å": {"Sn109": "Cl110 2.29, Cl111 2.29, Cl112 2.30, Cl113 2.30", "Cl111": "Sn109 2.29"}, "bader_charges_e": {"Sn109": 2.08, "Cl111": -0.52}, "homo_lumo_gap_eV": {"r²SCAN+rVV10": 4.75, "HSE06-D3(BJ)": 5.72}}, {"state": "the adsorbed complex", "is": "a minimum off the path, the lowest that was found with the gas whole, which may lie at another site", "energy_eV": -1.38, "lengths_Å": {"Sn109–Cl111": 2.52, "Sn109–O104": 2.07, "Cl111–Al17": 2.37}, "bonded_neighbours_Å": {"Al17": "O81 1.81, O86 1.82, O91 1.85, O104 1.90, Cl111 2.37", "O104": "Al17 1.90, Al35 1.91, Al3 1.97, Sn109 2.07", "Sn109": "O104 2.07, Cl110 2.28, Cl112 2.28, Cl113 2.47, Cl111 2.52", "Cl111": "Al17 2.37, Sn109 2.52"}, "bader_charges_e": {"Al17": 2.58, "O104": -1.59, "Sn109": 2.18, "Cl111": -0.67, "sum over the atoms from the gas": -0.09}, "gap_eV": {"r²SCAN+rVV10": 3.18, "HSE06-D3(BJ)": 4.33}, "dipole_e_Å": 0.16, "other_bonds_since_the_reactants": "Al17–Cl111, Al35–Cl113 and O104–Sn109 formed"}, {"state": "the path's start", "is": "a minimum", "energy_eV": -0.63, "lengths_Å": {"Cl111–Al1": 5.44, "Sn109–F57": 3.71, "Sn109–Cl111": 2.29, "F57–Al1": 2.12}, "other_bonds_since_the_reactants": "Al17–Cl113 formed"}, {"state": "intermediate 1", "is": "a minimum", "energy_eV": -0.31, "lengths_Å": {"Cl111–Al1": 3.48, "Sn109–F57": 2.21, "Sn109–Cl111": 2.41, "F57–Al1": 3.44}, "other_bonds_since_the_reactants": "Al3–Cl111 formed"}, {"state": "the saddle", "is": "a saddle", "energy_eV": 0.02, "lengths_Å": {"Cl111–Al1": 2.54, "Sn109–F57": 1.98, "Sn109–Cl111": 3.05, "F57–Al1": 4.19}, "angles_deg": {"Sn109–Cl111–Al1": 131, "F57–Al1–Cl111": 41, "Cl111–Sn109–F57": 64, "Al1–F57–Sn109": 106}, "imaginary_wavenumber_per_cm": 55, "bonded_neighbours_Å": {"Al1": "F51 1.71, F59 1.97, F38 1.98, O92 1.83, O83 1.86, Cl111 2.54", "F57": "Sn109 1.98, Al3 2.35", "Sn109": "F57 1.98, Cl113 2.27, Cl110 2.29, Cl112 2.29", "Cl111": "Al3 2.31, Al1 2.54"}, "bader_charges_e": {"Al1": 2.62, "F57": -0.79, "Sn109": 2.21, "Cl111": -0.8}, "gap_eV": {"r²SCAN+rVV10": 3.19, "HSE06-D3(BJ)": 4.36}, "dipole_e_Å": 0.21, "other_bonds_since_the_reactants": "Al3–Cl111 formed, and Al3–F57 parted"}, {"state": "the path's end", "is": "a minimum", "energy_eV": -0.45, "lengths_Å": {"Cl111–Al1": 2.59, "Sn109–F57": 2.01, "Sn109–Cl111": 3.69, "F57–Al1": 5.53}, "bonded_neighbours_Å": {"Al1": "F51 1.70, F59 1.96, F38 1.96, O92 1.83, O83 1.85, Cl111 2.59", "F57": "Al17 1.95, Sn109 2.01", "Sn109": "F57 2.01, Cl113 2.26, Cl112 2.28, Cl110 2.28", "Cl111": "Al3 2.21, Al1 2.59"}, "bader_charges_e": {"Al1": 2.62, "F57": -0.81, "Sn109": 2.22, "Cl111": -0.83}, "gap_eV": {"r²SCAN+rVV10": 2.56, "HSE06-D3(BJ)": 3.74}, "dipole_e_Å": 0.52, "other_bonds_since_the_reactants": "Al3–Cl111 and Al17–F57 formed, and Al3–F57 parted"}, {"state": "the surface after the step", "is": "a minimum", "lengths_Å": {"Cl111–Al1": 2.6}, "bonded_neighbours_Å": {"Al1": "F51 1.71, F38 1.93, F59 1.96, O92 1.83, O83 1.86, Cl111 2.60", "Cl111": "Al3 2.19, Al1 2.60"}, "bader_charges_e": {"Al1": 2.62, "Cl111": -0.82}, "gap_eV": {"r²SCAN+rVV10": 4.67, "HSE06-D3(BJ)": 5.76}, "band_edges_from_the_vacuum_eV": {"r²SCAN+rVV10": {"highest_filled": -8.02, "lowest_empty": -3.35}, "HSE06-D3(BJ)": {"highest_filled": -8.87, "lowest_empty": -3.1}}, "dipole_e_Å": -0.07, "other_bonds_since_the_reactants": "Al3–Cl111 formed"}, {"state": "the leaving gas", "is": "a molecule of SnCl₃F", "lengths_Å": {"Sn109–F57": 1.9}, "bonded_neighbours_Å": {"F57": "Sn109 1.90", "Sn109": "F57 1.90, Cl112 2.29, Cl113 2.29, Cl110 2.29"}, "bader_charges_e": {"F57": -0.69, "Sn109": 2.24}, "homo_lumo_gap_eV": {"r²SCAN+rVV10": 4.89, "HSE06-D3(BJ)": 5.87}}]}, "structures": {"about": "Positions in Å of the reacting groups and the atoms that hold them, with the vacuum along +z. The minima and saddles are r²SCAN+rVV10's. The slab is periodic in its plane, so two bonded atoms may be printed a cell apart.", "the path's start": "Al1 8.33 4.41 13.26; Al3 8.17 7.26 13.67; Al17 9.40 9.68 13.48; F38 10.26 4.71 13.17; F51 8.61 2.93 14.02; F57 8.67 5.94 14.69; F59 6.55 4.74 13.95; O83 7.49 3.70 11.72; O92 8.23 5.96 12.30; Sn109 11.23 7.28 17.02; Cl110 11.74 5.35 15.89; Cl111 9.14 7.07 17.94; Cl112 12.80 7.72 18.61; Cl113 11.13 9.16 15.64", "the saddle": "Al1 8.32 4.31 13.22; Al3 8.22 7.31 13.71; Al17 9.31 9.73 13.38; F38 10.28 4.64 13.23; F51 8.57 2.76 13.88; F57 10.38 7.71 14.56; F59 6.49 4.65 13.84; O83 7.51 3.71 11.66; O92 8.30 5.95 12.41; Sn109 10.90 7.31 16.42; Cl110 12.00 5.31 16.29; Cl111 8.55 5.70 15.33; Cl112 9.32 7.47 18.07; Cl113 12.19 9.16 16.66", "the path's end": "Al1 8.31 4.34 13.22; Al3 8.14 7.32 13.68; Al17 9.50 9.66 13.62; F38 10.25 4.65 13.16; F51 8.57 2.82 13.93; F57 10.70 9.00 15.01; F59 6.50 4.70 13.89; O83 7.49 3.70 11.68; O92 8.23 5.96 12.37; Sn109 11.36 8.07 16.66; Cl110 11.95 5.92 16.17; Cl111 8.73 5.89 15.25; Cl112 9.48 8.22 17.93; Cl113 13.02 9.31 17.55"}, "notes_on_the_results": {"doubts": ["The path's start lies 0.75 eV above the adsorbed complex. No path up to it was converged, so a higher saddle may lie there.", "In the adsorbed complex, from which the barrier counts, the gas is bonded to Al17, Al35 and O104 and not to the reacting site. In r²SCAN+rVV10 0.75 eV of that value is its move from there to the path's start."]}, "run_times": ["search for a molecule's low forms with the learned potential OrbMol-v2, 2 runs (5 atoms): 13 to 14 s each on 8 vCPUs (AMD EPYC).", "search for the step's paths with the learned potential PET-MAD and D3(BJ) (113 atoms): 7,358 s on 16 vCPUs (AMD EPYC).", "r²SCAN+rVV10 relaxation, with the learned potential PET-MAD choosing the steps, 25 runs (108 to 113 atoms): 36 to 246 s each on 16 vCPUs (AMD EPYC, AMD EPYC 9755, Intel Xeon, Intel Xeon 6975P-C).", "r²SCAN+rVV10 single point, with a search for lower electronic states, 32 runs (108 to 113 atoms): 49 to 262 s each on 16 vCPUs (AMD EPYC, AMD EPYC 9755, Intel Xeon, Intel Xeon 6975P-C).", "r²SCAN+rVV10 relaxation of a molecule in the DFT code, with the learned potential PET-MAD choosing the steps, 3 runs (5 atoms): 15 to 23 s each on 8 vCPUs (AMD EPYC).", "r²SCAN+rVV10 single point of a molecule in the DFT code, with a search for lower electronic states, 5 runs (5 atoms): 20 to 41 s each on 8 vCPUs (AMD EPYC).", "r²SCAN+rVV10 search for saddles and their ends in the DFT code, with the learned potential PET-MAD choosing the steps (113 atoms): 3,531 s on 16 vCPUs (Intel Xeon).", "rev-vdW-DF2 single point of a molecule in the DFT code, with a search for lower electronic states, 4 runs (5 atoms): 17 to 29 s each on 8 vCPUs (AMD EPYC, AMD EPYC 9755).", "RPBE single point of a molecule in the DFT code, with a search for lower electronic states, 4 runs (5 atoms): 9 to 15 s each on 8 vCPUs (AMD EPYC).", "HSE06-D3(BJ) single point of a molecule in the DFT code, with a search for lower electronic states, 2 runs (5 atoms): 20 to 35 s each on 8 vCPUs (AMD EPYC).", "ωB97M-V single point of a molecule in the DFT code, with a search for lower electronic states, 2 runs (5 atoms): 51 to 71 s each on 8 vCPUs (AMD EPYC).", "rev-vdW-DF2 single point, with a search for lower electronic states, 4 runs (108 to 113 atoms): 51 to 81 s each on 16 vCPUs (AMD EPYC, AMD EPYC 9755, Intel Xeon, Intel Xeon 6975P-C).", "RPBE single point, with a search for lower electronic states, 4 runs (108 to 113 atoms): 22 to 76 s each on 16 vCPUs (AMD EPYC, AMD EPYC 9755, Intel Xeon).", "HSE06-D3(BJ) single point, with a search for lower electronic states (108 atoms): 13 s on one H200.", "ωB97M-V single point, with a search for lower electronic states (108 atoms): 27 s on one H200.", "rev-vdW-DF2 single points on 4 structures in the DFT code, with a search for lower electronic states, 2 runs (113 atoms): 274 to 298 s each on 16 vCPUs (AMD EPYC 9755).", "RPBE single points on 4 structures in the DFT code, with a search for lower electronic states, 2 runs (113 atoms): 179 to 209 s each on 16 vCPUs (AMD EPYC 9755, Intel Xeon).", "HSE06-D3(BJ) single points on 4 structures in the DFT code, with a search for lower electronic states, 2 runs (113 atoms): 51 to 52 s each on one H100.", "ωB97M-V single points on 4 structures in the DFT code, with a search for lower electronic states, 2 runs (113 atoms): 95 to 99 s each on one H100.", "r²SCAN+rVV10 force constants by finite differences in the DFT code, 10 runs (108 to 113 atoms): 322 to 1,854 s each on 16 vCPUs (AMD EPYC, AMD EPYC 9755, Intel Xeon, Intel Xeon 6975P-C, Intel Xeon Platinum 8375C).", "r²SCAN+rVV10 force constants by finite differences in the DFT code, 2 runs (5 atoms): 98 to 171 s each on 8 vCPUs (AMD EPYC, AMD EPYC 9755).", "search for bound states with the learned potential PET-MAD and D3(BJ), 2 runs (113 atoms): 437 to 533 s each on 16 vCPUs (AMD EPYC, AMD EPYC 9755).", "HSE06-D3(BJ) single point, with a search for lower electronic states, 2 runs (108 to 113 atoms): 13 to 16 s each on one H100.", "ωB97M-V single point, with a search for lower electronic states, 2 runs (108 to 113 atoms): 30 to 32 s each on one H100.", "r²SCAN+rVV10 search for a saddle and its ends in the DFT code, with the learned potential PET-MAD choosing the steps (113 atoms): 262 s on 16 vCPUs (AMD EPYC).", "r²SCAN+rVV10 chain of points between two minima in the DFT code, with the learned potential PET-MAD choosing the steps (113 atoms): 448 s on 16 vCPUs (Intel Xeon 6975P-C).", "search for low forms with the learned potential PET-MAD and D3(BJ), 5 runs (104 to 108 atoms): 659 to 4,035 s each on 16 vCPUs (AMD EPYC, Intel Xeon).", "search for low forms with the learned potential PET-MAD and D3(BJ) (108 atoms): 3,454 s on 32 vCPUs (AMD EPYC).", "HSE06-D3(BJ) single point, with a search for lower electronic states (108 atoms): 182 s on 16 vCPUs (AMD EPYC).", "ωB97M-V single point, with a search for lower electronic states (108 atoms): 413 s on 16 vCPUs (AMD EPYC).", "r²SCAN+rVV10 relaxation of a molecule in the DFT code, with the learned potential OrbMol-v2 choosing the steps, 2 runs (5 atoms): 16 to 20 s each on 16 vCPUs (AMD EPYC).", "HSE06-D3(BJ) single point of a molecule in the DFT code, with a search for lower electronic states, 2 runs (5 atoms): 8 to 11 s each on one H200.", "ωB97M-V single point of a molecule in the DFT code, with a search for lower electronic states, 2 runs (5 atoms): 11 to 16 s each on one H200."]}